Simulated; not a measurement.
{"formula": "SrCoGe2", "space_group": "Cmcm", "property": "magnetic ground state among collinear orders", "method": {"name": "r²SCAN", "program": "dft", "known_error": "On metals of V to Ni other than oxides and halides in our tests, it told rightly whether a magnet has a net moment or is an antiferromagnet in 82 of 96, made strong magnets' net moments 14% too large on average, and gave moments to 13 of 22 that have no magnetic order. Its competing phases and elements may have used any of our builds. Put on one zero, their energies agreed within 0.13 meV per atom in nine of ten, but about one magnetic run in fifty ended in another state."}, "notes": ["The moments are spins alone, and a site's is that within a sphere whose radius is about 0.4 of its atom's shortest bond.", "r²SCAN puts the magnetic metals Cr, Fe and Co too low in energy beside many of their compounds, so one that has been made can seem unstable, most of all where that element is among its competing phases.", "Plain r²SCAN's moments in the antiferromagnetic metals that we tested were about right where the measured ones are large, but 1 to 2 μB too high where those are about 2 μB or less. Plain r²SCAN also gives moments, small or large, to many metals that have no magnetic order."], "caution": "Some of these results are doubtful; see the notes after them.", "values": {"magnetic_order": "antiferromagnetic", "kind_of_order_is_decided_in_this_method": false, "net_moment_μB_per_formula_unit": 0.0, "site_moments_μB": {"Co": [0.36, -0.36]}, "list_of_orders": [{"order": "the ground state's order (spins opposed in none of the Co–Co pairs at 3.91 Å and all at 6.10 Å)", "energy_meV_per_magnetic_atom": -2.1}, {"order": "no moments", "energy_meV_per_magnetic_atom": 0}]}, "structure": {"cell": {"a": 3.912, "b": 11.647, "c": 6.818}, "sites": [["Sr", "4c", 0, 0.0549, 0.25], ["Co", "4c", 0, 0.7828, 0.25], ["Ge", "8f", 0, 0.3279, 0.0546]], "relaxed_in": "r²SCAN", "starting_structure": "a guess, made by putting other elements into a known structure and scaling its cell"}, "ground_state": {"method": "r²SCAN", "program": "dft", "energy_above_hull_meV_per_atom": 84}, "notes_on_the_results": {"notes": ["By their coarse meshes of k-points, the list's energies can be several meV off.", "The crystal's relaxation moved far from the starting structure.", "Another structure of this formula, one built by analogy with a form of SrNiGe₂, in space group Cmcm too but with its atoms arranged differently, lies 22 meV per atom below the crystal.", "The magnetic order is undecided, since the lowest states are too close to rank with confidence. The values are for one of them. Spins are parallel out to 4.00 Å, and opposed in all of the Co–Co pairs at 6.10 Å and in all at 6.14 Å. The spins form alternating (101) layers, 1.7 Å apart. Only some starts reach its moments, and DFT often gives such a metal moments that the real one lacks, so this one's may not be real.", "This is the lowest state found from 17 collinear starts. The list's distances and energies, per Co, are from rougher runs with fewer k-points, on the structure relaxed from parallel spins. With the full k-points, and relaxed only where that promised a gain, this state lies 1.4 meV per Co below the state without moments. Relaxing this order promised next to no gain, so its structure is the one to which the parallel start relaxed."]}}